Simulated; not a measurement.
{"material": "amorphous N₃₉H₃₁Si₃₀ at 2.412 g/cm³", "family": "covalent amorphous films", "design": {"base": "Si", "second": "N", "second_percent": 39, "third": "H", "third_percent": 31, "fourth": null, "fourth_percent": 0, "packing": 90}, "nominal_atomic_percent": {"H": 31.0, "N": 39.0, "Si": 30.0}, "method": "One cell of this glass, which learned potentials quenched from the melt and DFT then relaxed. One cell's values scatter about the glass's. Springs hindered gas molecules from forming while it was hot, and where there is Si they also hinder any O from bonding to C or H. The density is an input. So fast a quench leaves far more dangling bonds than a real film has, and the composition may really crystallise or unmix. VASP then calculated the cells in r²SCAN+rVV10 at one k-point, without spin. A learned potential proposes how the ions follow a strain or a field, and directions in which it slides are pinned. That can leave one cell's modulus a fifth too high. The moduli are Voigt's averages, an upper bound. Neighbours are counted within 0.4 Å of the sum of their covalent radii but not across four-membered rings, and their means are over the atoms other than hydrogen. The mean bond length averages each kind of bond's median, and leaves out bonds to hydrogen. The formation energy is from the elements' crystals and molecules, with no correction. The electrons' responses are plain r²SCAN's. The spectrum is of independent electrons on a finer mesh, with the empty bands raised by HSE06's shift. The index is at 633 nm, from ε∞ in a finite field, with that spectrum's dispersion.", "check_against_measurements": {"summary": "Against measurements on deposited films, at their measured densities, this method's mean error, and its root-mean-square error in a change, were: Young's modulus 15% high and 31% (9 cases, and 4 with no value); index 31% high and 76% (10 cases, and 7 with no value); dielectric constant κ 4% low and 23% (13 cases, and 1 with no value). Over amorphous materials of all sorts, they were 1% high and 2% for 50 bond lengths, and 1% high and 13% for 53 coordination numbers. The index did no better than predicting no change. No formation energy or thermal conductivity was compared.", "properties": {"Young's modulus": {"bar": "missed, with an error in a change of 31%, against a bar of 22% and 143% for predicting no change", "least_change_taken_as_resolved": "37%"}, "dielectric constant κ": {"bar": "missed, with an error in a change of 23%, against a bar of 15% and 40% for predicting no change", "least_change_taken_as_resolved": "27%"}, "mean bond length": {"bar": "missed, with an error in a change of 2.7% among films, against a bar of 2% and 22% for predicting no change", "least_change_taken_as_resolved": "4%"}, "mean coordination number": {"bar": "missed, with an error in a change of 13% (15% among films), against a bar of 10% and 69% for predicting no change", "least_change_taken_as_resolved": "17%"}}, "failed": {"refractive index": "an error in a change of 76%, against a bar of 3.5% and 18% for predicting no change"}}, "atoms_in_the_cell": {"H": 39, "N": 49, "Si": 38}, "density_g_per_cm3": 2.412, "youngs_modulus_gpa": 118.179, "mean_coordination": 3.506, "mean_bond_length_angstrom": 1.75, "formation_energy_ev_per_atom": -0.705, "pressure_gpa": 4.926, "bulk_modulus_gpa": 78.162, "shear_modulus_gpa": 47.347, "failures": [], "structure_from_the_learned_potential": {"cubic_cell_side_angstrom": 10.727, "positions_angstrom": {"H": [[0.566, 0.16, 5.038], [7.838, 3.07, 1.808], [3.121, 5.03, 0.853], [8.523, 6.376, 0.809], [5.41, 2.555, 2.685], [7.648, 4.948, 10.442], [6.952, 9.673, 1.882], [4.712, 6.635, 9.842], [6.245, 4.43, 8.325], [0.733, 6.582, 2.761], [7.932, 10.712, 6.59], [1.488, 9.46, 3.77], [8.591, 8.775, 3.724], [8.133, 0.362, 0.495], [6.488, 2.048, 0.465], [9.473, 0.063, 3.673], [8.077, 2.841, 8.308], [3.825, 9.64, 8.949], [4.569, 5.229, 1.858], [3.235, 6.436, 3.412], [6.34, 0.612, 3.78], [1.972, 0.348, 0.254], [9.491, 8.124, 5.584], [2.144, 4.187, 4.074], [6.574, 2.178, 5.972], [9.799, 4.291, 1.135], [6.704, 6.608, 8.959], [2.02, 7.476, 5.165], [2.399, 8.093, 9.187], [1.68, 0.685, 7.685], [8.137, 6.872, 8.177], [6.858, 7.525, 10.538], [9.961, 1.491, 1.654], [1.668, 1.936, 2.876], [10.616, 10.202, 7.214], [7.967, 8.827, 8.577], [5.0, 3.831, 10.625], [9.611, 9.376, 2.601], [2.406, 7.531, 0.99]], "N": [[8.351, 6.269, 4.363], [4.356, 8.898, 2.039], [10.557, 6.784, 2.338], [7.107, 3.833, 4.196], [10.478, 0.18, 10.128], [2.065, 7.568, 8.361], [1.648, 1.285, 8.51], [10.255, 6.66, 7.603], [2.885, 9.88, 6.545], [1.653, 3.62, 4.77], [6.969, 0.373, 4.542], [5.523, 5.134, 2.195], [10.563, 8.008, 10.165], [6.114, 7.505, 0.508], [10.616, 2.98, 9.82], [0.004, 5.536, 5.39], [0.333, 9.484, 7.792], [8.569, 9.617, 8.843], [3.813, 6.847, 4.144], [7.165, 7.163, 8.249], [8.122, 6.056, 1.685], [0.8, 4.158, 7.502], [8.419, 4.727, 6.766], [7.046, 8.439, 5.776], [0.747, 1.121, 5.309], [2.302, 10.023, 3.519], [5.57, 10.383, 7.06], [9.72, 4.142, 3.289], [8.374, 4.902, 9.724], [4.398, 4.016, 4.597], [7.074, 1.091, 8.814], [1.246, 7.977, 5.611], [5.592, 10.34, 10.701], [3.152, 5.596, 6.527], [3.213, 2.922, 6.913], [4.373, 1.36, 8.969], [4.655, 7.752, 7.329], [3.551, 1.364, 4.715], [1.828, 8.284, 1.362], [2.682, 3.568, 9.511], [5.753, 2.329, 6.559], [9.738, 1.291, 7.633], [6.0, 5.876, 5.874], [2.895, 0.09, 0.612], [6.327, 7.621, 3.211], [10.026, 9.48, 1.679], [0.505, 5.417, 9.946], [4.797, 9.482, 4.661], [4.12, 5.953, 9.345]], "Si": [[4.395, 5.624, 5.267], [4.327, 2.61, 5.66], [10.119, 5.059, 6.937], [0.402, 6.848, 9.043], [5.69, 1.184, 7.839], [2.818, 9.581, 1.888], [1.927, 1.874, 4.318], [7.689, 4.2, 8.269], [10.581, 3.939, 4.742], [5.815, 9.096, 1.149], [9.84, 4.395, 10.439], [6.504, 6.513, 1.898], [8.567, 1.044, 4.317], [7.478, 5.108, 5.316], [7.645, 7.817, 4.28], [4.082, 0.098, 10.118], [10.519, 7.164, 5.914], [8.335, 0.324, 7.941], [5.612, 3.86, 3.349], [3.367, 10.377, 4.869], [6.265, 7.306, 6.818], [0.032, 1.496, 9.023], [0.144, 8.059, 1.181], [1.095, 4.015, 9.187], [9.756, 0.24, 0.925], [8.341, 3.056, 3.207], [4.27, 9.398, 7.419], [3.78, 4.581, 10.317], [9.253, 5.812, 2.937], [6.808, 0.814, 10.464], [4.766, 8.181, 3.556], [2.164, 4.177, 6.465], [9.992, 1.881, 5.931], [6.22, 9.922, 5.518], [1.645, 8.812, 7.013], [3.522, 6.57, 7.882], [3.021, 2.266, 8.461], [10.177, 9.416, 9.276]]}}, "structure_relaxed_by_dft": {"cubic_cell_side_angstrom": 10.727, "positions_angstrom": {"H": [[1.243, 0.906, 6.513], [7.825, 2.816, 1.8], [3.168, 5.082, 0.825], [8.408, 6.393, 0.61], [5.345, 2.597, 2.538], [7.56, 4.605, 10.207], [6.869, 9.793, 1.874], [4.701, 6.662, 9.785], [6.131, 4.316, 8.211], [0.731, 6.199, 2.428], [7.96, 0.001, 6.674], [1.328, 9.667, 3.852], [8.575, 8.872, 3.754], [8.071, 0.596, 0.48], [6.25, 2.155, 0.319], [9.69, 0.135, 4.172], [7.933, 2.73, 7.635], [3.817, 9.629, 8.919], [4.48, 5.486, 2.072], [2.821, 6.912, 3.799], [6.57, 0.588, 3.725], [2.068, 0.505, 0.088], [9.332, 7.956, 5.74], [2.324, 4.217, 4.021], [6.615, 2.218, 5.875], [9.464, 4.13, 1.018], [6.763, 6.463, 8.833], [1.826, 7.399, 5.221], [2.315, 7.983, 9.213], [1.913, 0.363, 8.131], [8.164, 6.863, 8.052], [6.607, 7.617, 10.391], [1.201, 10.69, 1.78], [1.342, 1.758, 3.131], [10.557, 10.137, 7.278], [7.936, 8.819, 8.739], [5.086, 3.854, 10.617], [9.388, 9.209, 2.506], [2.445, 7.556, 1.065]], "N": [[8.286, 6.315, 4.162], [4.251, 9.103, 2.012], [10.583, 6.666, 2.212], [7.102, 3.856, 4.042], [10.629, 0.073, 10.267], [2.038, 7.494, 8.348], [1.751, 1.252, 8.596], [10.137, 6.409, 7.651], [2.839, 9.797, 6.563], [1.734, 3.747, 4.712], [7.099, 0.39, 4.573], [5.463, 5.23, 2.152], [10.504, 7.907, 10.146], [5.984, 7.619, 0.472], [0.017, 2.9, 9.836], [10.613, 5.422, 5.392], [0.277, 9.416, 7.85], [8.537, 9.617, 8.969], [3.816, 6.899, 4.009], [7.181, 7.13, 8.191], [8.049, 6.141, 1.525], [1.014, 4.284, 7.57], [8.234, 4.892, 6.607], [7.02, 8.454, 5.725], [0.786, 1.448, 5.793], [2.306, 9.846, 3.632], [5.567, 10.388, 7.055], [9.679, 4.192, 3.092], [8.297, 4.494, 9.508], [4.424, 4.035, 4.517], [7.081, 1.176, 8.801], [1.074, 7.886, 5.69], [5.633, 10.386, 10.596], [3.195, 5.676, 6.421], [3.301, 3.027, 6.897], [4.405, 1.389, 8.842], [4.67, 7.77, 7.343], [3.435, 1.37, 4.792], [1.808, 8.325, 1.247], [2.752, 3.553, 9.56], [5.77, 2.289, 6.437], [9.789, 1.192, 7.838], [5.961, 5.961, 5.708], [2.952, 0.155, 0.449], [6.258, 7.731, 3.129], [9.903, 9.332, 1.641], [0.416, 5.33, 10.016], [4.807, 9.577, 4.648], [4.16, 5.938, 9.29]], "Si": [[4.378, 5.681, 5.133], [4.327, 2.637, 5.602], [10.047, 4.665, 6.895], [0.271, 6.714, 9.048], [5.744, 1.211, 7.775], [2.607, 9.745, 1.838], [1.792, 1.936, 4.519], [7.567, 4.076, 7.963], [10.582, 3.943, 4.531], [5.726, 9.221, 1.132], [9.767, 4.201, 10.35], [6.444, 6.609, 1.814], [8.698, 1.177, 4.565], [7.43, 5.165, 5.15], [7.599, 7.877, 4.195], [4.165, 0.21, 10.049], [10.378, 6.982, 6.022], [8.358, 0.315, 8.052], [5.599, 3.884, 3.228], [3.322, 10.368, 4.896], [6.258, 7.313, 6.761], [0.124, 1.362, 9.167], [0.127, 8.014, 1.156], [1.162, 4.019, 9.23], [10.351, 0.286, 1.305], [8.393, 3.001, 3.161], [4.265, 9.406, 7.419], [3.85, 4.591, 10.319], [9.195, 5.83, 2.759], [6.839, 0.925, 10.476], [4.687, 8.319, 3.479], [2.219, 4.257, 6.433], [9.973, 2.218, 6.292], [6.246, 9.968, 5.504], [1.563, 8.736, 7.043], [3.527, 6.576, 7.841], [3.052, 2.322, 8.416], [10.16, 9.399, 9.395]]}}, "run_times": ["melt and quenches on learned NEPs in LAMMPS, and an anneal on PET-MAD-S 1.6, 6 runs (126 to 128 atoms): 6,297 to 7,651 s each on 4 vCPUs (AMD EPYC).", "r²SCAN+rVV10 relaxation in VASP, 6 runs (126 to 128 atoms): 1,369 to 2,783 s each on 16 vCPUs (AMD EPYC, Intel Xeon).", "r²SCAN response to a field in VASP (126 atoms): 1,183 s on 16 vCPUs (AMD EPYC).", "r²SCAN+rVV10 force constants in VASP (126 atoms): 914 s on 16 vCPUs (AMD EPYC).", "r²SCAN+rVV10 elastic constants in VASP, 3 runs (126 to 128 atoms): 618 to 1,053 s each on 16 vCPUs (AMD EPYC, Intel Xeon).", "HSE06 levels in VASP (126 atoms): 78 s on 16 vCPUs (Intel Xeon).", "r²SCAN optical spectrum in VASP (126 atoms): 324 s on 16 vCPUs (Intel Xeon)."]}